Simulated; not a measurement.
{"material": "amorphous La₀.₉Si₀.₁O₁.₁₃N₀.₂₈ on GaN", "family": "amorphous insulators on GaN and silicon carbide", "design": {"channel": "GaN", "host": "La", "guest": "Si", "share": 0.1, "nitrogen": 0.2}, "what": "one cell of amorphous La₀.₉Si₀.₁O₁.₁₃N₀.₂₈", "formula": "La35N11O44Si4", "method": "Quenched from the melt with the learned potential PET-MAD, which also gave the vibrations, and relaxed with its cell in r²SCAN (our DFT code). The gap with vibrations is from one snapshot, so its difference from the gap at rest is noisy. A gap is at Γ. It passes over one filled level for every 20 anions, and up to as many empty ones that are spread over fewer than ten atoms. The optical permittivity is from r²SCAN in VASP.", "check_against_measurements": {"summary": "Barriers for holes were compared with 18 photoemission values from three groups, mostly of simple oxides on GaN. A change of insulator within one group's values was 0.63 eV off, against 1.03 eV for predicting no change, but among the metal oxides alone it was hardly better than predicting no change. Barriers for electrons failed the same check (1.6 eV off, no better than no change), and oxynitrides, the interface's own dipole and the other properties are unchecked.", "properties": {"barrier for holes": {"bar": "missed, with an error in a change of 0.63 eV, where 0.5 was allowed and predicting no change gives 1.03", "least_change_taken_as_resolved": "0.65 eV"}}, "failed": {"barrier for electrons": "an error in a change of 1.63 eV, against a bar of 0.50 and 1.60 for predicting no change"}}, "known_limit": "Against 12 measured cases on GaN and SiC, ten of this method's conduction edges were within about 0.8 eV, as often high as low. MgO's was about 3 eV too low, and that of an oxide of Al and Ti 1.5 eV too high. So a change in the barrier for electrons between insulators was no better than predicting none.", "caveats": ["By our own rule, a cell is partly crystallised if its cations' strongest Bragg peak is over half a perfect crystal's. Glassy ones have 0.15 to 0.4 of it, and some lie between.", "The hybrid's gaps of these glasses can miss those of real films by about 2 eV either way. Silica's is 9.9 eV against a measured 8.9 (Afanas'ev and Stesmans, 2000), and MgO's barriers on GaN are 2.3 eV for holes and 0.1 for electrons, against a measured 1.2 and 2.8 (Supardan and colleagues, 2019)."], "quench_ps": 13.8, "partly_crystallised": false, "density_g_cm3": 5.754, "optical_permittivity_zz": 4.416, "gap_ev": {"r2scan": 2.402, "hse06": 3.189, "dielectric_dependent_pbe0": 3.739, "dielectric_dependent_pbe0_with_vibrations": 3.77}, "cations": {"La": {"anions_around": 5.886, "median_bond_angstrom": 2.464}, "Si": {"anions_around": 4.0, "median_bond_angstrom": 1.684}}, "largest_force_left_ev_angstrom": 0.047, "structure_from_learned_potential": {"lattice_angstrom": [[11.906, 0.0, 0.0], [0.0, 11.906, 0.0], [0.0, 0.0, 11.906]], "sites_fractional": [["La", 0.6024, 0.5518, 0.5532], ["Si", 0.5954, 0.4031, 0.0209], ["La", 0.1195, 0.3244, 0.7597], ["La", 0.4268, 0.9839, 0.011], ["Si", 0.1624, 0.6242, 0.3627], ["La", 0.5125, 0.6552, 0.0434], ["La", 0.8427, 0.3814, 0.6482], ["La", 0.9163, 0.6611, 0.1539], ["O", 0.2338, 0.5148, 0.4099], ["La", 0.8955, 0.084, 0.7245], ["N", 0.693, 0.7026, 0.4698], ["O", 0.7761, 0.4513, 0.4785], ["La", 0.4297, 0.4428, 0.8071], ["La", 0.879, 0.3071, 0.9652], ["N", 0.9439, 0.447, 0.842], ["N", 0.0076, 0.5104, 0.6224], ["O", 0.0986, 0.6788, 0.0574], ["La", 0.3803, 0.0155, 0.6121], ["N", 0.5203, 0.4313, 0.4068], ["Si", 0.9133, 0.8019, 0.7424], ["La", 0.4, 0.8065, 0.3847], ["O", 0.3642, 0.626, 0.914], ["La", 0.7057, 0.8592, 0.595], ["O", 0.5099, 0.304, 0.6832], ["O", 0.0529, 0.9602, 0.1823], ["La", 0.6999, 0.4105, 0.3015], ["La", 0.4034, 0.5131, 0.2787], ["O", 0.4731, 0.1346, 0.1568], ["La", 0.3948, 0.3175, 0.5138], ["La", 0.7689, 0.6113, 0.8623], ["O", 0.1261, 0.6996, 0.4695], ["La", 0.218, 0.5734, 0.6126], ["O", 0.711, 0.9519, 0.4106], ["La", 0.0551, 0.139, 0.1033], ["O", 0.2714, 0.3588, 0.9079], ["O", 0.0453, 0.3543, 0.0934], ["La", 0.8935, 0.9863, 0.3025], ["La", 0.0988, 0.1608, 0.4825], ["O", 0.2643, 0.4286, 0.1592], ["La", 0.1576, 0.4909, 0.0067], ["O", 0.1896, 0.0638, 0.647], ["O", 0.0447, 0.1761, 0.8755], ["O", 0.3872, 0.0177, 0.8107], ["O", 0.7949, 0.5757, 0.2663], ["N", 0.9088, 0.7959, 0.5974], ["O", 0.2444, 0.8819, 0.9692], ["N", 0.0193, 0.9036, 0.7805], ["O", 0.5245, 0.3029, 0.9534], ["O", 0.7298, 0.9472, 0.1706], ["O", 0.2554, 0.694, 0.2902], ["La", 0.3604, 0.2762, 0.0671], ["La", 0.6598, 0.1269, 0.4682], ["O", 0.9893, 0.0089, 0.4752], ["O", 0.8659, 0.133, 0.0652], ["La", 0.7236, 0.893, 0.9733], ["O", 0.4633, 0.1259, 0.4677], ["O", 0.7107, 0.3487, 0.074], ["O", 0.7197, 0.5239, 0.7028], ["Si", 0.0045, 0.5488, 0.7601], ["O", 0.5041, 0.6863, 0.2531], ["O", 0.4756, 0.8475, 0.587], ["N", 0.779, 0.8191, 0.7954], ["N", 0.709, 0.0691, 0.6498], ["La", 0.1171, 0.3684, 0.2854], ["O", 0.0541, 0.5763, 0.2966], ["O", 0.0241, 0.1916, 0.2963], ["O", 0.269, 0.3863, 0.6521], ["O", 0.9876, 0.2346, 0.6302], ["O", 0.5307, 0.8197, 0.9465], ["O", 0.286, 0.9493, 0.4427], ["N", 0.9599, 0.6768, 0.8029], ["O", 0.4267, 0.5893, 0.6678], ["O", 0.7911, 0.2367, 0.806], ["La", 0.6056, 0.1692, 0.7931], ["La", 0.1904, 0.8365, 0.1521], ["O", 0.2412, 0.7681, 0.6967], ["O", 0.609, 0.0543, 0.9598], ["N", 0.2562, 0.2503, 0.3716], ["La", 0.3518, 0.0908, 0.3062], ["O", 0.8954, 0.7868, 0.2959], ["La", 0.8911, 0.6347, 0.467], ["La", 0.6904, 0.7725, 0.2874], ["La", 0.6771, 0.1376, 0.1354], ["La", 0.1817, 0.0347, 0.8465], ["N", 0.5993, 0.5147, 0.9362], ["O", 0.7461, 0.7104, 0.0532], ["O", 0.7298, 0.2136, 0.3103], ["O", 0.1426, 0.5454, 0.8024], ["La", 0.0931, 0.8746, 0.574], ["O", 0.2524, 0.1142, 0.0423], ["O", 0.5181, 0.4335, 0.1345], ["La", 0.138, 0.7474, 0.8686], ["La", 0.4221, 0.7597, 0.7676], ["O", 0.3682, 0.9045, 0.2139]]}, "structure_after_r2scan": {"lattice_angstrom": [[11.568, -0.033, -0.135], [-0.033, 12.341, -0.326], [-0.135, -0.326, 11.799]], "sites_fractional": [["La", 0.598, 0.5558, 0.5517], ["Si", 0.6098, 0.4079, 0.0279], ["La", 0.1498, 0.3017, 0.7436], ["La", 0.4149, 0.9758, 0.0189], ["Si", 0.1659, 0.6287, 0.3682], ["La", 0.5017, 0.661, 0.0437], ["La", 0.8425, 0.3767, 0.6467], ["La", 0.9154, 0.6331, 0.1343], ["O", 0.2436, 0.526, 0.4113], ["La", 0.9046, 0.0885, 0.6975], ["N", 0.6904, 0.6967, 0.4698], ["O", 0.7773, 0.4593, 0.4841], ["La", 0.4607, 0.4273, 0.7901], ["La", 0.8958, 0.3099, 0.9547], ["N", 0.9187, 0.4619, 0.8401], ["N", 0.9999, 0.5126, 0.624], ["O", 0.0944, 0.6782, 0.0621], ["La", 0.3769, 0.0446, 0.6193], ["N", 0.522, 0.4316, 0.4075], ["Si", 0.9094, 0.7945, 0.746], ["La", 0.4018, 0.8275, 0.3892], ["O", 0.3266, 0.634, 0.9585], ["La", 0.7103, 0.8562, 0.5894], ["O", 0.4768, 0.2384, 0.6827], ["O", 0.0917, 0.0118, 0.2438], ["La", 0.7059, 0.4034, 0.3036], ["La", 0.413, 0.5234, 0.2811], ["O", 0.4713, 0.1273, 0.1518], ["La", 0.3984, 0.3084, 0.4976], ["La", 0.7543, 0.6006, 0.8537], ["O", 0.1207, 0.6945, 0.4802], ["La", 0.2227, 0.5725, 0.6224], ["O", 0.71, 0.9261, 0.3956], ["La", 0.0577, 0.156, 0.1218], ["O", 0.2972, 0.3619, 0.8994], ["O", 0.055, 0.3603, 0.0912], ["La", 0.889, 0.971, 0.2941], ["La", 0.0881, 0.1522, 0.4571], ["O", 0.283, 0.4275, 0.1606], ["La", 0.1874, 0.5013, 0.004], ["O", 0.1976, 0.1174, 0.67], ["O", 0.0485, 0.1885, 0.8671], ["O", 0.3636, 0.9767, 0.8095], ["O", 0.8022, 0.5787, 0.2746], ["N", 0.9116, 0.7841, 0.5983], ["O", 0.2082, 0.8957, 0.0001], ["N", 0.0107, 0.9029, 0.7834], ["O", 0.5548, 0.2959, 0.9598], ["O", 0.738, 0.967, 0.159], ["O", 0.2546, 0.7041, 0.3018], ["La", 0.3737, 0.2774, 0.0623], ["La", 0.656, 0.1019, 0.4491], ["O", 0.9692, 0.0097, 0.4961], ["O", 0.876, 0.1423, 0.0597], ["La", 0.7206, 0.8823, 0.9702], ["O", 0.4578, 0.1157, 0.4476], ["O", 0.7382, 0.3737, 0.0766], ["O", 0.6699, 0.477, 0.7119], ["Si", 1.0, 0.5493, 0.7656], ["O", 0.5051, 0.6935, 0.2532], ["O", 0.4762, 0.8671, 0.5854], ["N", 0.7645, 0.8013, 0.7876], ["N", 0.7095, 0.0624, 0.6361], ["La", 0.1213, 0.382, 0.285], ["O", 0.0563, 0.577, 0.2964], ["O", 0.0034, 0.2334, 0.3054], ["O", 0.2899, 0.3951, 0.6441], ["O", 0.9891, 0.2389, 0.612], ["O", 0.5206, 0.8165, 0.9458], ["O", 0.2701, 0.9562, 0.4569], ["N", 0.9588, 0.6783, 0.8078], ["O", 0.433, 0.5988, 0.6829], ["O", 0.7979, 0.2346, 0.7924], ["La", 0.618, 0.1561, 0.7923], ["La", 0.1592, 0.8378, 0.1769], ["O", 0.2368, 0.7604, 0.7009], ["O", 0.606, 0.0418, 0.951], ["N", 0.251, 0.2498, 0.3658], ["La", 0.3305, 0.0862, 0.2902], ["O", 0.938, 0.7998, 0.2381], ["La", 0.9006, 0.6193, 0.475], ["La", 0.6958, 0.7489, 0.289], ["La", 0.6808, 0.144, 0.1203], ["La", 0.1655, 0.0333, 0.8581], ["N", 0.5877, 0.512, 0.9442], ["O", 0.7385, 0.7052, 0.0472], ["O", 0.7149, 0.2132, 0.3104], ["O", 0.14, 0.5428, 0.8081], ["La", 0.0895, 0.8679, 0.5789], ["O", 0.2523, 0.1251, 0.0373], ["O", 0.5357, 0.4268, 0.1465], ["La", 0.1444, 0.747, 0.8814], ["La", 0.4288, 0.7851, 0.7534], ["O", 0.3594, 0.9045, 0.2144]]}, "run_times": ["r²SCAN and HSE06 on the channel's crystal in our DFT code (4 atoms): 11 s on 16 vCPUs (Intel Xeon).", "melt, quench and vibrations of the glass with PET-MAD, 6 runs (94 atoms): 1,555 to 1,747 s each on 4 vCPUs (AMD EPYC).", "r²SCAN relaxation of the glass in our DFT code, 6 runs (94 atoms): 402 to 794 s each on 16 vCPUs (Intel Xeon).", "levels of the glass in our DFT code, once with HSE06 and twice with dielectric-dependent PBE0, 6 runs (94 atoms): 447 to 612 s each on 16 vCPUs (Intel Xeon).", "melt and quench of the insulator on the channel with PET-MAD, 10 runs (275 atoms): 1,205 to 2,449 s each on 16 vCPUs (AMD EPYC).", "r²SCAN relaxation of the stack in our DFT code, 10 runs (365 atoms): 648 to 1,659 s each on 16 vCPUs (Intel Xeon)."]}